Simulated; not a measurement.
{"formula": "Li5AsS4Br2", "space_group": "Amm2", "property": "electric field gradients and quadrupole couplings", "method": {"name": "r²SCAN", "program": "dft", "known_error": "In our tests on 74 crystals, 83 quadrupole couplings of various elements lay typically 10% from the measured ones, and within 25% four times in five, though small ones can be far off."}, "notes": ["The gradients are for atoms at rest. Vzz is the tensor's principal value of largest size. A coupling is the size of eQVzz/h, for the isotope's tabulated quadrupole moment Q (Stone, IAEA, INDC(NDS)-0833, 2021). A site's number counts its element's sites in the structure's order.", "The remaining notes are on the crystal's structure and ground state.", "The gap in r²SCAN is typically 20 to 30% too narrow, by our tests."], "values": {"sites": {"Li1": {"Vzz_1e21_V_per_m2": 0.033, "asymmetry": 0.41, "isotope": "7Li", "quadrupole_coupling_size_MHz": 0.032, "highest_NQR_line_MHz": 0.016}, "Li2": {"Vzz_1e21_V_per_m2": -0.071, "asymmetry": 0.78, "isotope": "7Li", "quadrupole_coupling_size_MHz": 0.069, "highest_NQR_line_MHz": 0.038}, "As": {"Vzz_1e21_V_per_m2": -0.22, "asymmetry": 0.16, "isotope": "75As", "quadrupole_coupling_size_MHz": 1.64, "highest_NQR_line_MHz": 0.826}, "S1": {"Vzz_1e21_V_per_m2": 22.4, "asymmetry": 0.05, "isotope": "33S", "quadrupole_coupling_size_MHz": 37.7, "highest_NQR_line_MHz": 18.8}, "S2": {"Vzz_1e21_V_per_m2": 22.9, "asymmetry": 0.04, "isotope": "33S", "quadrupole_coupling_size_MHz": 38.5, "highest_NQR_line_MHz": 19.2}, "Br": {"Vzz_1e21_V_per_m2": 5.09, "asymmetry": 0.75, "Vzz_axis": "along a", "isotope": "79Br", "quadrupole_coupling_size_MHz": 38.0, "highest_NQR_line_MHz": 20.7}}}, "structure": {"cell": {"a": 7.452, "b": 10.695, "c": 6.162}, "sites": [["Li", "2a", 0, 0, 0], ["Li", "8f", 0.2653, 0.1888, 0.48], ["As", "2b", 0.5, 0, 0.0268], ["S", "4c", 0.265, 0, 0.2372], ["S", "4e", 0.5, 0.166, 0.8193], ["Br", "4d", 0, 0.1729, 0.7343]], "relaxed_in": "r²SCAN", "starting_structure": "a calculated one, made by putting other elements into a structure from the Materials Project or the Crystallography Open Database and relaxing it with the learned potential PET-OMat"}, "ground_state": {"method": "r²SCAN", "program": "dft", "energy_above_hull_meV_per_atom": 24, "magnetic_order": "none"}, "notes_on_the_results": {"notes": ["By Löwdin's projections, Br's p orbital along the axis of Vzz holds 1.90 electrons, and the two across it 1.92 each on average. These counts move charge from anions to cations, so they compare only between sites with like neighbours, and to about 0.03 electron. In our tests an imbalance of under 0.2 electron followed the gradient poorly."]}, "run_times": {"this_property": ["r²SCAN single point with electric field gradients (12 atoms, 144 k-points): 18 s on 4 vCPUs (Intel Xeon).", "r²SCAN single point (12 atoms, 144 k-points): 22 s on 4 vCPUs (Intel Xeon).", "Together these used 2.7 vCPU-minutes."]}}